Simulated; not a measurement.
{"formula": "Li3US4", "space_group": "I4/mmm", "property": "effective masses", "method": {"name": "r²SCAN without spin–orbit coupling or phonons, as the bare bands' conductivity masses, averaged over each edge's carriers at 300 K", "program": "The DFT code and BoltzTraP2 26.3.1"}, "notes": ["A carrier's mass is the harmonic mean over directions.", "The distance to the next band is the least at one k-point, among the states within 0.1 eV of the edge.", "The masses are averaged over magnetic domains.", "The moments are held in their order, which a real crystal may have lost at 300 K. Another order, even of nearly the same energy, can halve or double a heavy mass.", "Values are capped at 50 mₑ. A heavier mass is only rough, and the interpolation's noise can make it far too light.", "In reality an actinide's 5f bands are much changed by spin–orbit coupling and by correlation, which are left out, so the figures for any edge that is made of them are only a rough guide.", "The remaining notes are on the crystal's structure and ground state.", "A partly filled 5f shell has several states in r²SCAN, and a calculation can end in one that is up to 0.1 eV per atom above the lowest, with another gap and another ranking of the magnetic orders.", "The ground state's moments on uranium are the spins alone, without the orbital moments that spin–orbit coupling brings. The real moments on uranium, and their order, may be quite different, or they may vanish.", "r²SCAN puts the filled 5f levels of uranium too high and the empty ones too low, so the real gap may be much wider than r²SCAN's.", "With spin–orbit coupling a gap in r²SCAN is usually too narrow, so it needn't be nearer the real one than the gap without.", "r²SCAN can choose the wrong magnetic order, or give one to a crystal that really has none."], "caution": "Some of these results are doubtful; see the notes after them.", "structure": {"cell": {"a": 5.353, "c": 10.463}, "sites": [["Li", "2a", 0, 0, 0], ["Li", "4d", 0, 0.5, 0.25], ["U", "2b", 0, 0, 0.5], ["S", "4c", 0, 0.5, 0], ["S", "4e", 0, 0, 0.2611]], "relaxed_in": "r²SCAN", "starting_structure": "a calculated one from the Alexandria database"}, "values": {"electron_mass_mₑ": 4.5, "electron_masses_by_direction_mₑ": {"in the ab plane": 3.4, "along c": 13}, "electron_density_of_states_mass_mₑ": 7.3, "effective_density_of_conduction_states_at_300_K_per_cm3": 4.9e+20, "distance_to_the_next_conduction_band_of_its_spin_eV": 0.0, "hole_mass_mₑ": "over 50", "hole_masses_by_direction_mₑ": {"in the ab plane": "over 50", "along c": "over 50"}, "hole_density_of_states_mass_mₑ": 36, "effective_density_of_valence_states_at_300_K_per_cm3": 5.3e+21, "distance_to_the_next_valence_band_of_its_spin_eV": 0.09}, "ground_state": {"method": "r²SCAN", "program": "dft", "energy_above_hull_meV_per_atom": 12, "magnetic_order": "antiferromagnetic"}, "notes_on_the_results": {"notes": ["Holes: 920 mₑ in the ab plane and 420 along c, with a harmonic mean of 660. Their density-of-states mass, with all bands and valleys, is 35.5 mₑ. At the edge's own wavevector, the next band of its spin lies 0.28 eV lower. Among the states within 0.1 eV of the edge, that vertical distance falls to about 0.09 eV.", "HSE06 puts a band edge in another valley, so the masses may differ from these.", "The gap of these bands, 1.11 eV, is well under HSE06's, 2.11, so their edges may be other states than the real ones, or have other shapes.", "The magnetic cell is twice as large as the crystal's primitive cell. That folds the bands, so the next band can be the same one, brought from another wavevector.", "The remaining notes are on the crystal's structure and ground state.", "The crystal lies 12 meV per atom above another structure of this formula, one built by analogy with a form of K₃US₄, in space group P2/c."], "on_the_method": {"known_error": "We have no test on magnets or on bands as narrow as its electrons' and holes', whose masses depend strongly on the functional, and whose real carriers often hop as small polarons."}}, "run_times": {"this_property": ["r²SCAN single point with band energies, 7 runs (16 atoms, 128 k-points, spin-polarised): from 9 s (bands at 1 k-point) to 32 s (bands at 320 k-points) on 16 vCPUs (AMD EPYC), summing to 2.3 min.", "BoltzTraP2, band interpolation and Boltzmann transport (16 atoms, 14 bands, 522 irreducible k-points): 17 s on 4 vCPUs (Intel Xeon).", "Together these used 38 vCPU-minutes."]}}